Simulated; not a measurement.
{"formula": "Zr2PdPt9", "space_group": "P4/mmm", "property": "relaxed structure and formation energy", "method": {"name": "r²SCAN", "program": "our DFT code", "known_error": "On alloys and other crystals with few anions or none in our tests, it missed measured formation enthalpies by 0.05 eV per atom and volumes by 1.5% on average. Its competing phases and elements may have used any of our builds. Put on one zero, their energies agreed within 0.13 meV per atom in nine of ten, but about one magnetic run in fifty ended in another state."}, "notes": ["A learned potential took the relaxation's first steps, and DFT finished it. No distortion of lower symmetry was looked for, except any that an order of spins or orbitals brings, so the crystal may be unstable against one.", "The values with spin–orbit coupling rest on a further run, with no atom moved. All the others leave it out. In our tests on six compounds, our DFT code and VASP differed by 0.01 eV per atom on average in the coupling's effect on the formation energy.", "The hull is built from a list of measured and predicted phases of these elements, in the same method. Most of those were relaxed by a learned potential and then loosely by DFT, which in a few left the potential's cell as it was.", "In our tests the cohesive energies of 22 transition metals missed by 0.4 eV per atom on average, and a compound carries its elements' errors in proportion.", "The states at the Fermi level are averaged over about 0.1 eV.", "A label such as Pt1 counts that element's sites, in the structure's order.", "The formation energy is relative to ω-Zr (lower in r²SCAN than its usual form), fcc Pd (ferromagnetic in r²SCAN, unlike the real metal; the moments lower that metal by about 10 meV per Pd atom) and fcc Pt.", "Our list of phases has no other structure of this formula, so none was compared."], "values": {"formation_energy_eV_per_atom": -0.764, "energy_above_hull_meV_per_atom": 7, "cohesive_energy_eV_per_atom": 6.31, "band_gap_eV": 0.0, "states_at_fermi_level_per_eV_per_atom": 0.8, "unenhanced_sommerfeld_coefficient_mJ_per_K2_per_mol_of_atoms": 1.88, "density_g_per_cm3": 17.77, "volume_Å3_per_atom": 15.92, "magnetic_order": "none", "formation_energy_with_spin_orbit_eV_per_atom": -0.741, "band_gap_with_spin_orbit_eV": 0.0, "states_at_fermi_level_with_spin_orbit_per_eV_per_atom": 0.74, "dimensions_of_bonding": 3, "is_polar": false, "nearest_neighbours_Å": {"Zr–Pt": 2.77, "Pd–Pt": 2.82, "Pt–Pt": 2.82}, "neighbours": {"Zr": "12 Pt (4 at 2.77, 4 at 2.83 and 4 at 2.88 Å) [cuboctahedron]", "Pd": "12 Pt at 2.82 Å [cuboctahedron]", "Pt1": "8 Pt at 2.82 Å and 4 Pd at 2.82 Å [cuboctahedron]", "Pt2": "8 Pt at 2.82 Å and 4 Zr at 2.88 Å [cuboctahedron]", "Pt3": "8 Pt at 2.82 Å and 4 Zr at 2.83 Å [cuboctahedron]", "Pt4": "2 Zr at 2.77 Å, 2 Pd at 2.82 Å and 8 Pt at 2.82 Å [cuboctahedron]"}, "shortest_distances_of_other_pairs_Å": {"Zr–Pd": 3.92, "Zr–Zr": 3.99, "Pd–Pd": 3.99}, "lowest_mixture_of_other_formulas": [{"formula": "ZrPt3", "space_group": "P6_3/mmc", "share_of_atoms": 0.367, "formation_energy_eV_per_atom": -1.119, "structure_is_from": "the Materials Project"}, {"formula": "ZrPd2Pt5", "space_group": "I4/mmm", "share_of_atoms": 0.333, "formation_energy_eV_per_atom": -0.593, "structure_is_by_analogy": true}, {"formula": "ZrPt8", "space_group": "I4/mmm", "share_of_atoms": 0.3, "formation_energy_eV_per_atom": -0.544, "structure_is_from": "the Materials Project"}], "energy_above_that_mixture_meV_per_atom": 7}, "structure": {"cell": {"a": 3.995, "c": 11.97}, "sites": [["Zr", "2g", 0, 0, 0.3271], ["Pd", "1a", 0, 0, 0], ["Pt", "1c", 0.5, 0.5, 0], ["Pt", "2e", 0, 0.5, 0.5], ["Pt", "2h", 0.5, 0.5, 0.3333], ["Pt", "4i", 0, 0.5, 0.1664]], "relaxed_in": "r²SCAN", "before_relaxation": {"source": "a calculated one from the Alexandria database", "space_group": "P4/mmm", "cell": {"a": 4.02, "c": 12.099}, "sites": [["Zr", "2g", 0, 0, 0.3277], ["Pd", "1a", 0, 0, 0], ["Pt", "1c", 0.5, 0.5, 0], ["Pt", "2e", 0, 0.5, 0.5], ["Pt", "2h", 0.5, 0.5, 0.3336], ["Pt", "4i", 0, 0.5, 0.1667]]}}, "notes_on_the_results": {"notes": ["The relaxed crystal is itself among the listed phases, one from Alexandria.", "No lower state came from starting with parallel or opposed spins."]}, "run_times": {"relaxation_and_ground_state": ["The learned potential PET-MAD, first guess at the structure, which DFT may not use (12 atoms): 9 s on 4 vCPUs (AMD EPYC).", "Our DFT code, r²SCAN single point, 10 runs (12 atoms): from 21 s (196 k-points, light settings) to 56 s (243 k-points, spin-polarised, light settings) on 4 vCPUs (Intel Xeon), summing to 6.1 min.", "Our DFT code, r²SCAN single point, 3 runs (spin-polarised, light settings): from 12 s (12 atoms, 243 k-points) to 36 s (24 atoms, 98 k-points) on 16 vCPUs, summing to 80 s.", "Our DFT code, r²SCAN relaxation, 2 runs (12 atoms, 5 steps): 9 s (196 k-points) and 10 s (486 k-points) on 16 vCPUs (AMD EPYC).", "Our DFT code, r²SCAN single point with band energies (12 atoms, 256 k-points, bands at 126 k-points): 10 s on 16 vCPUs (AMD EPYC).", "Our DFT code, r²SCAN single point with density of states (12 atoms, 150 k-points, 1,200-point k-mesh for the density of states): 9 s on 16 vCPUs (AMD EPYC).", "Our DFT code, r²SCAN+SOC single point with density of states (12 atoms, 150 k-points, 1,200-point k-mesh for the density of states): 25 s on 16 vCPUs (AMD EPYC).", "Together these used 63 vCPU-minutes."]}}